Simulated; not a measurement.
{"defect": "a dangling bond on Si, backed by two C and one O", "passivant": "H", "place": "0.8 Å into the 3C-SiC from interface 2, 3C-SiC(001) under SiO₂", "stack": "SiO₂ on 3C-SiC(001)", "series": ["H on the dangling bonds in a stack of SiO₂ on 3C-SiC(001)"], "model": "The clean cell has 270 atoms and is 11.1 × 11.1 Å in the plane. It repeats 14 Å of 3C-SiC and 11 Å of amorphous SiO₂, with no vacuum. In the plane the 3C-SiC has r²SCAN's lattice constant (a = 4.357 Å). The film is one small, fully bonded network of about 2.2 g/cm³, which stands in for the glass. Interface 1 has 24 Si–O bonds to the film. Interface 2 has 25 Si–O bonds to the film. The cell is one of 48 networks that were annealed by switching bonds under a model of springs, with four H atoms on chosen sorts of site. The learned potential PET-MAD relaxed the lowest, and r²SCAN chose among eight for a low energy, a clean gap, a small field in the channel and a usual density. The cell was aged until 47 anneals and pushes with PET-MAD proposed nothing that r²SCAN put 0.01 eV lower. r²SCAN then relaxed its atoms and its period. A real interface has many local structures, and this is only one.", "method": "Plane-wave PAW DFT in our DFT code, with waves that fade out about a cutoff of 510 eV and end at 561, the one k-point (¼, ¼, ¼) and 0.01 eV of Gaussian smearing. The meta-GGA r²SCAN and the screened hybrid HSE06 each relaxed all the atoms, at a fixed lattice. The learned potential PET-MAD, which knows no charge, relaxed 12 starts of the bare defect and 13 with the passivant, and proposed their forms. Rough neutral single points, and then the relaxed states' orbitals, suggested which charges could be stable with the Fermi level between about -1.6 and 3.8 eV on HSE06's scale below. No charge past ±4 was tried, nor past ±2 in a cell that differs from the clean one only by an O atom or an added H. r²SCAN relaxed the likeliest forms, and any that were built by rule, with the charge +1, 0 or −1 when bare and +2, +1 or 0 with the passivant. In each charge that the passivated one held, it also relaxed any new form among the lowest two that another learned potential found from those forms and 32 or more distortions. HSE06 relaxed the lowest of them, and further starts. Each charge's lowest state was then solved again with a free spin and a search for lower electronic states. A charge counts only if it stays at the defect, and its periodic images are removed by this study's own solution of Komsa and Pasquarello's model for layered dielectrics. The single points are only of the charges that HSE06 holds. So small a cell can't show a shallow level. A layer's band edges are calculated apart, in the same functional on a k-mesh, and lined up by the potential at its inner atoms. They are the bulk material's, and lack a thin layer's confinement, though a monolayer's are those of the lone sheet. A crystal's have r²SCAN's shift from spin–orbit coupling, which nothing else has, and a glass's lie in the tails of its bands. No energy has vibrations or temperature.", "known_errors": "Against 10 measured activation energies of H₂'s reaction with dangling bonds and of the H's loss, with zero-point terms, HSE06 was 0.35 eV off on average (16% of their size). That missed our marks, but beat predicting no change between like cases. The others' mean misses were: HISS 0.36 eV (17%), r²SCAN 0.39 eV (18%). At the Si and Ge of a channel, its barriers counted from H₂ in the gas were on average 0.33 eV too low (21%), and its energies to free an H atom 0.48 eV too high (18%). Some of the measured barriers count from H₂ dissolved in the oxide, which could move that first error by 0.1 eV (6%) either way. Those are all in Si, SiGe, SiC or SiO₂, and no other material's, passivant's or step's energy was checked. r²SCAN's anharmonic X–H stretches were on average 2.6% from 12 measured ones, some of them on free surfaces. That failed our check, as it did no better between like cases than predicting no change. Against 10 measured levels of dangling bonds at Si and SiC under SiO₂, HSE06 was 0.58 eV off on average (28% of the gap). That failed our check, as it did no better between like cases than predicting no change. On Si its +1/0 levels were on average 0.31 eV too low (28%), and its 0/−1 levels 0.13 eV too high (12%). On SiC those of a C adatom over a second-layer C, which may not be the measured centre, were 2.01 eV too high (62%). On the hollow site, which was tried afterwards, its +1/0 level was 0.43 eV too low (13%), and its 0/−1 level 0.92 eV too high (28%). Against 46 measured levels of main-group defects in bulk crystals, placed in the middle of such stacks' channels, HSE06 gave a value for 43, and was 0.13 eV off on average (7% of the gap). That missed our marks, but beat predicting no change between like cases. Against 24 measured levels of transition metals placed likewise, HSE06 was 0.18 eV off on average (13% of the gap). That passed our check. Against 9 measured levels in insulators, which are less surely assigned, HSE06 gave a value for 7, and was 0.54 eV off on average (8% of the insulator's calculated gap), mostly too low. That missed our marks, but beat predicting no change between like cases. Against 36 measured valence offsets at insulators, HSE06 was 0.73 eV off on average (36% of their size), mostly too low. That missed our marks, but beat predicting no change between like cases. HSE06's isotropic hyperfine couplings were a median of 22% from 9 measured ones. That missed our marks, but beat predicting no change between like cases. This stack's HSE06 barrier for electrons from the valence edge of 3C-SiC into amorphous SiO₂, as a mean over its interfaces, is 0.64 eV (11%) under one laboratory's measurement. A 4×4 k-mesh moved r²SCAN's formation energies of seven defects by up to 0.03 eV (about 1%) in a stack on Si that is 12 Å wide, and a Si vacancy's by 0.18 eV (about 5%) in one of 11 Å. The search for forms had one round unless the method says two, and it can miss a lower one, above all in a glass. After one round, a harder search put some charge over 0.1 eV lower in r²SCAN in 18 of 70 random defects, by 0.55 eV on average (19% of those formation energies) and up to 1.3. After two, a third round did so in 8 of 50 others, by 0.47 eV on average (23% of those formation energies) and up to 1.0. A state with fewer than two unpaired electrons had our DFT code's light search for lower electronic states, and its standard one lowered none of 180 such states. In 139 defects, VASP's r²SCAN levels on the same structures differed by 0.02 eV on average (0.8% of the first layer's HSE06 gap). In 73 cases drawn at random, a wider search from another seed found a passivated form over 0.1 eV lower in r²SCAN for 21, by up to 3.44 eV (74% of its binding energy). In 69 cases, VASP's r²SCAN binding energy on the same structures differed by 0.03 eV on average (0.5%).", "notes": ["The passivated site is the clean stack's own, which was built round this H.", "In each charge the search preferred forms in which the passivant stays as a cap on that atom. One with other bonds can be lower.", "The lone interstitial: In HSE06's charge +1 it brings the new bonds C126–H271 and Si138–H271. In HSE06's charge −1 it brings the new bonds Si136–H271 and Si138–H271.", "Bare: At a level outside the gap of 3C-SiC, one of the two charges would in time give its carrier to those bands. It stays at the defect here, since this thin cell's gap is wider or its own atoms hold it.", "With the passivant: Other charges were tried only in r²SCAN, which gave none that HSE06 took up. This cell can't show a shallow level."], "conventions": "Edges, levels and orbitals count from each functional's own valence edge of 3C-SiC, where that layer comes nearest to the bare defect, though a lone interstitial inside that layer counts from the edge at its own place. A built-in field makes that edge vary with depth, which moves any energy that changes the charge. A binding energy is what it takes to remove the passivant, and a reaction energy is negative where passivation gives energy off. An energy at an edge or at mid-gap has the Fermi level there in 3C-SiC, and each defect in its lowest held charge. Atoms keep their numbers in the clean stack, added ones follow those, and z runs across the layers. Each near atom is at its periodic image nearest the defect, so a bond may cross the cell's edge. An IAO charge is an atom's charge in our DFT code's intrinsic atomic orbitals.", "band_edges_eV": {"HSE06": {"3C-SiC": {"valence": 0.0, "conduction": 2.22}, "amorphous SiO₂": {"valence": -2.1, "conduction": 5.37}}, "HISS": {"3C-SiC": {"valence": 0.0, "conduction": 2.75}, "amorphous SiO₂": {"valence": -2.42, "conduction": 6.12}}, "TASK": {"3C-SiC": {"valence": 0.0, "conduction": 1.99}, "amorphous SiO₂": {"valence": -1.92, "conduction": 6.58}}, "r²SCAN": {"3C-SiC": {"valence": 0.0, "conduction": 1.72}, "amorphous SiO₂": {"valence": -1.69, "conduction": 4.67}}, "G₀W₀ from HSE06, in the bulk crystal, on HSE06's scale, with no like correction to the defect's levels": {"known_error": "G₀W₀'s edges aren't shown to be better than the hybrids'. It has no vertex terms or vibrations, its gap of Si is 1.41 eV, or 26% over the 1.12 measured at room temperature, and a start from r²SCAN made seven crystals' gaps 6 to 15% narrower.", "3C-SiC": {"valence": -0.69, "conduction": 2.13}}}, "binding_energy_eV": {"against a free H atom": {"with both in charge 0": {"HSE06": 3.39, "HISS": 3.49, "r²SCAN": 3.39}, "at the valence edge": {"HSE06": 1.53, "HISS": 1.39, "r²SCAN": 1.96}, "at mid-gap": {"HSE06": 2.65, "HISS": 2.76, "r²SCAN": 2.82}, "at the conduction edge": {"HSE06": 3.39, "HISS": 3.49, "r²SCAN": 3.39}}, "against interstitial H, as found at one place 3.5 Å into the 3C-SiC": {"at the valence edge, where HSE06 gives that the charge +1": {"HSE06": -0.18, "r²SCAN": 0.55}, "at mid-gap, where HSE06 gives that the charge +1": {"HSE06": 2.04, "r²SCAN": 2.27}, "at the conduction edge, where HSE06 gives that the charge −1": {"HSE06": 2.99, "r²SCAN": 3.01}}}, "reaction_energy_at_mid-gap_eV": {"exchanging atoms with H₂ molecules": {"HSE06": -0.38, "HISS": -0.5, "r²SCAN": -0.49}}, "effect on the gap of 3C-SiC": {"bare, it has a deep level in the gap; with the passivant, it is neutral across the gap": ["HSE06", "HISS", "r²SCAN"]}, "lowest_held_charges_as_the_Fermi_level_rises_through_that_gap": {"bare": {"HSE06": ["+1", "0"], "HISS": ["+1", "0"], "TASK": ["+1", "0"], "r²SCAN": ["+1", "0"]}, "passivated": {"HSE06": ["0"], "HISS": ["0"], "r²SCAN": ["0"]}}, "charge_transition_levels_eV": {"bare": {"+1/0": {"HSE06": 1.85, "HISS": 2.1, "TASK": 1.69, "r²SCAN": 1.43}, "0/−1": {"HSE06": 2.94, "HISS": 3.44, "TASK": 2.77, "r²SCAN": 2.57}}, "passivated": "No deep level was found."}, "agreement_of_the_functionals": {"spread_of_the_binding_energy_at_mid-gap": "0.17 eV, or 6% of HSE06's binding energy", "all_give_the_reaction_with_the_elements_one_sign": true, "all_give_one_effect_on_the_gap": true}, "bare_at_mid-gap_in_HSE06": [{"charge": "+1", "net_spin_moment_mu_B": 0, "atoms": [{"atom": "Si7", "bonds_angstrom": {"O208": 1.611, "C20": 1.8, "C21": 1.805}, "bond_angles_degrees": [113.5, 113.9, 116.0], "iao_charge": 1.42, "iao_charge_in_the_clean_stack": 1.12}], "largest_move_of_a_host_atom_angstrom": {"within 5 Å": 0.61, "beyond": 0.82}, "localised_orbitals": [{"eV": 2.41, "spin": "both", "filling": 0.0, "share_on_the_near_atoms": 0.57, "largest_shares": {"Si7": 0.23, "O238": 0.05, "C21": 0.04, "C20": 0.04}}], "included_correction_for_periodic_images_eV": 0.12}], "passivated_in_HSE06": [{"charge": "0", "net_spin_moment_mu_B": 0, "atoms": [{"atom": "Si7", "bonds_angstrom": {"H172": 1.433, "O208": 1.642, "C20": 1.877, "C21": 1.883}, "bond_angles_degrees": [101.5, 107.0, 111.3, 111.5, 112.6, 113.1], "iao_charge": 1.12, "iao_charge_in_the_clean_stack": 1.12}, {"atom": "H172", "bonds_angstrom": {"Si7": 1.433}, "iao_charge": -0.09, "iao_charge_in_the_clean_stack": -0.09}], "distances_across_the_defect_angstrom": {"Si7–H172": 1.43}, "largest_move_of_a_host_atom_angstrom": {"within 5 Å": 0.0, "beyond": 0.0}, "included_correction_for_periodic_images_eV": 0.0, "near_atoms_angstrom": {"Si7": [-0.25, 0.39, 0.55], "H172": [0.25, -0.39, -0.55], "O208": [-1.04, 1.59, -0.25], "C20": [-1.41, -0.57, 1.67], "C21": [1.13, 1.07, 1.64], "O238": [1.27, -1.86, -1.07], "Si11": [1.69, -2.47, 0.38], "Si12": [2.47, 1.83, 0.61], "Si6": [-2.73, -1.43, 0.69], "O242": [-1.98, -2.52, -0.19], "Si35": [-0.54, -1.89, 2.64], "Si8": [-1.76, 2.75, 0.62], "O203": [3.25, 0.64, -0.22], "Si37": [1.96, -0.2, 2.68], "O228": [1.7, 2.93, -0.26], "Si34": [0.33, 2.41, 2.68], "Si32": [-2.26, 0.69, 2.74], "Si188": [1.06, -2.34, -2.61], "O216": [-0.47, -2.27, -3.17]}}], "hydrogen's_vibrations_in_r²SCAN": {"charge": "0", "stretches_with_only_that_bond's_atoms_moving_per_cm": [{"bond": "Si7–H172", "length_angstrom": 1.432, "with_H": {"harmonic": 2553, "anharmonic_fundamental": 2495}, "with_D": {"harmonic": 1837, "anharmonic_fundamental": 1807}}], "harmonic_modes_of_its_H_with_all_other_atoms_held_per_cm": [645, 838, 2518], "their_zero_point_energy_eV": {"H": 0.248, "D": 0.175}}, "charges_tried_and_not_held_with_the_passivant": {"r²SCAN": {"+2": "a hole lay in the stack's own filled states, wholly or in part", "+1": "a hole lay in the stack's own filled states, wholly or in part"}}, "run_times": ["r²SCAN relaxation in our DFT code, 5 runs (269 to 270 atoms): 36 to 251 s each on 16 vCPUs (AMD EPYC, Intel Xeon).", "search of the defect's forms with the learned potential PET-MAD, 4 runs (269 to 271 atoms): 253 to 407 s each on 16 vCPUs (AMD EPYC, Intel Xeon).", "r²SCAN single point with a search for lower states in our DFT code, 4 runs (269 to 270 atoms): 91 to 368 s each on 16 vCPUs (AMD EPYC, Intel Xeon).", "r²SCAN rough single points on the proposed forms in our DFT code, 10 runs (269 to 271 atoms): 66 to 151 s each on 16 vCPUs (AMD EPYC, AMD EPYC 9755, Intel Xeon 6975P-C).", "HSE06 relaxation in our DFT code, 5 runs (269 to 270 atoms): 219 to 590 s each on 16 vCPUs (AMD EPYC, Intel Xeon).", "HSE06 single point with a search for lower states in our DFT code (270 atoms): 30 s on one H200.", "HSE06 single point with a search for lower states in our DFT code, 7 runs (269 to 271 atoms): 29 to 34 s each on one H100.", "HISS single point with a search for lower states in our DFT code, 4 runs (269 to 270 atoms): 44 to 46 s each on one H100.", "HISS single point with a search for lower states in our DFT code (270 atoms): 49 s on one H200.", "TASK single point with a search for lower states in our DFT code, 3 runs (269 atoms): 11 to 14 s each on one H100.", "TASK single point with a search for lower states in our DFT code (270 atoms): 91 s on 16 vCPUs (AMD EPYC).", "r²SCAN relaxation in our DFT code, 22 runs (270 to 271 atoms): 10 to 18 s each on one H100.", "relaxations with a learned potential, and not DFT, 7 runs (270 to 271 atoms): 7 to 25 s each on one shared H100.", "r²SCAN single point with a search for lower states in our DFT code, 4 runs (270 to 271 atoms): 11 to 12 s each on one H100.", "HSE06 relaxation in our DFT code, 6 runs (270 to 271 atoms): 14 to 22 s each on one H100.", "r²SCAN displacements of hydrogen in our DFT code (270 atoms): 527 s on 16 vCPUs (AMD EPYC 9755)."]}